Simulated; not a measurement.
{"formula": "Ba2ZnSi3", "space_group": "Fmmm", "property": "Bader charges", "method": {"name": "r²SCAN, with Bader's analysis of the density", "program": "our DFT code", "known_error": "In our tests on over 100 crystals, our DFT code's and VASP's mean charges of an element differed by 0.01 e in the median, and by about 0.3 e at most, in perchlorates, where our DFT code's match a calculation with all the electrons."}, "notes": ["A Bader charge is not an oxidation state: in a salt it's usually smaller, and in an alloy it also counts how the atoms share the space.", "Our own script averages the atoms' charges, and gives any maximum of the density on a bond between two like atoms of a non-metal or metalloid to those atoms.", "Electrons between the atoms, as in an electride, count as an atom's unless the density has a maximum there."], "values": {"mean_charges_e": {"Ba": 1.17, "Zn": -0.2, "Si": -0.71}, "mean_basin_volumes_Å3": {"Ba": 28.2, "Zn": 20.8, "Si": 25.9}}, "structure": {"cell": {"a": 8.361, "b": 10.253, "c": 14.467}, "sites": [["Ba", "8f", 0.25, 0.25, 0.25], ["Ba", "8h", 0, 0.2428, 0], ["Zn", "8i", 0, 0, 0.334], ["Si", "8i", 0, 0, 0.1653], ["Si", "16n", 0.2492, 0, 0.0826]], "relaxed_in": "r²SCAN", "starting_structure": "a calculated one, made by putting other elements into a structure from the Materials Project or the Crystallography Open Database and relaxing it with the learned potential PET-OMat"}, "ground_state": {"method": "r²SCAN", "program": "our DFT code", "energy_above_hull_meV_per_atom": 0, "magnetic_order": "none"}, "run_times": {"this_property": ["Our DFT code, r²SCAN single point with Bader charges (12 atoms, 288 k-points): 17 s on 16 vCPUs (AMD EPYC)."]}}